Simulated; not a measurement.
{"formula": "Y4N2S3", "space_group": "Pnnm", "property": "refractive index and optical absorption", "method": {"name": "r²SCAN by independent particles, moved to HSE06's gap, without excitons, local fields, phonons or spin–orbit coupling", "program": "dft", "known_error": "In our tests on 54 crystals with direct gaps over 1.2 eV, it missed the refractive index measured below the gap by 3% on average, while Abbe numbers were about a quarter too high, and absorption near the edge was often only half the measured."}, "notes": ["The onsets share the error of HSE06's gap. In our tests on 150 semiconductors to which it gave 1 to 4 eV, HSE06 missed the measured gap by 0.3 eV on average, and was up to about 1 eV too narrow in ionic ones.", "Coordinates of k are in the reciprocal axes of the conventional cell.", "The remaining notes are on the crystal's structure and ground state.", "The gap in r²SCAN is typically 20 to 30% too narrow, by our tests."], "structure": {"cell": {"a": 6.567, "b": 14.654, "c": 3.807}, "sites": [["Y", "4g", 0.213, 0.4366, 0], ["Y", "4g", 0.2849, 0.1552, 0], ["N", "4g", 0.1231, 0.5835, 0], ["S", "2a", 0, 0, 0], ["S", "4g", 0.2974, 0.7972, 0]], "relaxed_in": "r²SCAN", "starting_structure": "a calculated one from the Materials Project"}, "values": {"refractive_index_at_long_wavelengths": 2.45, "electronic_permittivity": 5.99, "refractive_index_at_589_nm": 2.59, "refractive_index_at_589_nm_by_polarisation": {"along a": 2.55, "along b": 2.65, "along c": 2.59}, "birefringence_at_long_wavelengths": 0.071, "birefringence_at_589_nm": 0.098, "abbe_number": null, "onset_of_direct_absorption_at_1_per_μm_eV": 2.61, "onset_above_band_gap_eV": 0.48, "onset_of_direct_absorption_at_10_per_μm_eV": 3.55, "direct_absorption_at_589_nm_per_μm": 0, "efficiency_of_an_ideal_solar_cell_0.5_μm_thick_by_direct_absorption_percent": 7.7}, "ground_state": {"method": "r²SCAN", "program": "dft", "energy_above_hull_meV_per_atom": 42, "magnetic_order": "none"}, "notes_on_the_results": {"notes": ["Every transition is moved up by 0.58 eV, which makes the least direct gap 2.45 eV, as in HSE06. The band gap in HSE06 is 2.12 eV, and without phonons nothing is absorbed between the two.", "The transition across r²SCAN's least direct gap, at a point near k = (0, 0, 0.04), is forbidden or nearly so: its Kane energy 2|p|²/m is under 0.01 eV. The first transition at that point whose mean Kane energy is 1 eV or more lies 1.83 eV higher.", "Some polarisation reaches 1 per μm at 2.57 eV, and at 2.73 eV all of them do, a spread of 0.16 eV. By axis, it is first reached at 2.57 eV along a, 2.64 eV along b and 2.73 eV along c.", "Up to 9 eV, the mean ε₂, smoothed by 0.1 eV, has a peak of 8.4 at 6.1 eV.", "The mean index rises by 0.1648 from 656 to 486 nm, for an Abbe number of 9.7, which doesn't count, since the crystal absorbs at or near those wavelengths.", "Sunlight (AM1.5G) offers 12.0 mA/cm² above the band gap of 2.12 eV, of which a film 500 nm thick on a mirror, with no reflection at its front, absorbs 4.6 by direct transitions. With only the radiative loss of a perfect absorber with that gap, a film's efficiency would be 7.7%. With so indirect a gap a real film also absorbs with a phonon's help, as silicon does, and could be far more efficient.", "The remaining notes are on the crystal's structure and ground state.", "The crystal lies 42 meV per atom above another structure of this formula, one from the Materials Project in space group C2/m."]}, "run_times": {"this_property": ["HSE06 single point with band energies (18 atoms, 40 k-points, bands at 7 k-points): 32 s on 16 vCPUs (AMD EPYC).", "r²SCAN single point with independent-particle optics (18 atoms, 48 k-points, 24-point k-mesh for the optics, 183 bands, k·p interpolation between the k-points): 96 s on 4 vCPUs (AMD EPYC).", "r²SCAN single point with independent-particle optics (18 atoms, 48 k-points, 1 k-point for the optics, 70 empty bands): 28 s on 4 vCPUs (AMD EPYC).", "Together these used 17 vCPU-minutes."]}}